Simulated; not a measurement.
{"formula": "LaMnSi2", "space_group": "Cmcm", "property": "electric field gradients and quadrupole couplings", "method": {"name": "r²SCAN", "program": "dft", "known_error": "In our tests on 74 crystals, none a known magnet or with a U, 83 quadrupole couplings lay typically 10% from the measured ones, but small ones can be far off, and in four salts with nearly degenerate d orbitals Fe's Mössbauer splittings were mostly 1.6 to 3 times too large."}, "notes": ["The gradients are for atoms at rest. Vzz is the tensor's principal value of largest size. A coupling is the size of eQVzz/h, for the isotope's tabulated quadrupole moment Q (Stone, IAEA, INDC(NDS)-0833, 2021). A site's number counts its element's sites in the structure's order.", "The gradients are those of the magnetic state, whose order, uneven filling of the orbitals or slight distortion can give a site a gradient or an asymmetry that the structure's symmetry forbids. Where it makes a site's atoms differ, the largest is given. An NQR line leaves out the hyperfine field of that order, which would split it.", "The remaining notes are on the crystal's structure and ground state.", "r²SCAN can give a metal moments that are too large, or that the real one lacks, and can choose the wrong order."], "caution": "Some of these results are doubtful; see the notes after them.", "values": {"sites": {"La": {"Vzz_1e21_V_per_m2": -0.75, "asymmetry": 0.42, "isotope": "139La", "quadrupole_coupling_size_MHz": 3.74, "highest_NQR_line_MHz": 0.787}, "Mn": {"Vzz_1e21_V_per_m2": -1.06, "asymmetry": 0.1, "Vzz_axis": "along b", "isotope": "55Mn", "quadrupole_coupling_size_MHz": 8.43, "highest_NQR_line_MHz": 2.52}, "Si1": {"Vzz_1e21_V_per_m2": 4.12, "asymmetry": 0.11}, "Si2": {"Vzz_1e21_V_per_m2": -3.28, "asymmetry": 0.51}}}, "structure": {"cell": {"a": 4.267, "b": 17.693, "c": 4.159}, "sites": [["La", "4c", 0, 0.0995, 0.25], ["Mn", "4c", 0, 0.7508, 0.25], ["Si", "4c", 0, 0.3272, 0.25], ["Si", "4c", 0, 0.4668, 0.25]], "relaxed_in": "r²SCAN", "starting_structure": "a measured one from the Crystallography Open Database"}, "ground_state": {"method": "r²SCAN", "program": "dft", "energy_above_hull_meV_per_atom": 0, "magnetic_order": "antiferromagnetic"}, "notes_on_the_results": {"notes": ["By Löwdin's projections, Mn's d orbitals hold 5.63 electrons, and dxy + dx²−y² − (dxz + dyz)/2 − dz² is −0.10, with z along the axis of Vzz. These counts move charge from anions to cations, so they compare only between sites with like neighbours, and to about 0.03 electron. A positive imbalance makes Vzz more positive, but uneven p orbitals, which aren't counted, often outweigh it.", "At La, Si1 and Si2, a coarser mesh of k-points may change the gradient by up to a quarter, or by 0.04 × 10²¹ V/m² where it is small."]}, "run_times": {"this_property": ["r²SCAN single point with electric field gradients, 2 runs (16 atoms, spin-polarised): 30 s (288 k-points) and 54 s (624 k-points) on 16 vCPUs (AMD EPYC).", "r²SCAN single point (16 atoms, 288 k-points, spin-polarised): 88 s on 16 vCPUs (Intel Xeon).", "Together these used 46 vCPU-minutes."]}}